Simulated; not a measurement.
{"formula": "Nd3RuO7", "space_group": "Amm2", "property": "lattice thermal conductivity", "of": {"temperature_K": 600}, "method": {"name": "the phonons' Boltzmann equation with three-phonon, four-phonon and isotope scattering but none by spins, and wave-like tunnelling between branches, on forces from r²SCAN", "program": "Our DFT code, phono3py 4.13 and FourPhonon 1.3, with our own scripts for the force constants", "known_error": "In our tests near 300 K, some in PBEsol, crystals that were too anharmonic for this method or had imaginary modes came out at 0.3 to 4 times the measured value."}, "notes": ["The crystal is taken as perfectly ordered, and any mixing of its elements on one kind of site, as in a solid solution, would usually lower the conductivity, and greatly if their masses differ widely.", "An element's sites are numbered in the order in which the structure lists them.", "Wavevectors q are in the reciprocal axes of the conventional cell.", "Our tests of these vibrations against measurement had no crystal with a partly filled 4f shell in the core.", "The remaining notes are on the crystal's structure and ground state.", "Nd is calculated as trivalent, with its 4f electrons held in the core, so their moment and levels are left out. Its PAW file is pslibrary's, regenerated with an added f projector that was set by agreement with VASP.", "r²SCAN can choose the wrong magnetic order, or give one to a crystal that really has none."], "caution": "Some of these results are doubtful; see the notes after them.", "values": {"conductivity_W_per_m_K": null}, "structure": {"cell": {"a": 7.514, "b": 10.922, "c": 7.504}, "sites": [["Nd", "4c", 0.2475, 0, 0], ["Nd", "4d", 0, 0.2184, 0.3386], ["Nd", "4e", 0.5, 0.2252, 0.7234], ["Ru", "4c", 0.2515, 0, 0.5347], ["O", "2a", 0, 0, 0.4583], ["O", "2b", 0.5, 0, 0.6216], ["O", "4d", 0, 0.1331, 0.0582], ["O", "4e", 0.5, 0.1308, 0.0027], ["O", "8f", 0.2111, 0.1248, 0.7229], ["O", "8f", 0.2934, 0.127, 0.3628]], "relaxed_in": "r²SCAN", "starting_structure": "a calculated one from the Materials Project"}, "ground_state": {"method": "r²SCAN", "program": "our DFT code", "energy_above_hull_meV_per_atom": 0, "magnetic_order_without_4f_moments": "antiferromagnetic"}, "notes_on_the_results": {"notes": ["The conductivity isn't settled, since at 600 K the calculated widths of its phonons are on average 13.3% of their frequencies, and we trust this perturbation theory only up to 8%. Without four-phonon scattering, whose calculated rates are unsure once they are so high, the mean width would be 8.8%. The fitted force constants give no imaginary phonon.", "The solution itself came to 1.34 W/(m K), as a mean over directions. That and the figures below may be far off, and count as no values. In our tests, crystals that were too anharmonic mostly came out at 0.4 to 0.9 times their measured conductivities, but CuI at 4 times. The force constants were fitted to the forces in 36 randomly displaced supercells, with Born charges found by perturbation theory in our DFT code with PBEsol+U, on the crystal as relaxed in that, with a U of 3.5 eV on Ru.", "By direction, the solution came to 1.67 W/(m K) along a, 1.28 along b and 1.07 along c.", "The forces are those of the antiferromagnetic state that was calculated, at 0 K. Its spins then have less symmetry than the crystal, so the fit averages the force constants over their domains, and misses the harmonic forces by 0.3%. Heat that the spins carry is left out, and so is their scattering of phonons. That scattering would lower the lattice's part, above all where the spins are disordered. In our test at 300 K, MnF₂, MnO and MnTe, and NiO and Fe₂O₃ with a U, came out at 0.7 to 1.4 times their measured conductivities, but Cr₂O₃ at 3.4 times.", "The heat capacity is 2.79 MJ/(m³ K). In displacements as large as classical thermal motion's, the cubic forces are 21% of the harmonic ones. The strongest bonds set that figure, which says little of a loosely held atom. Over all the modes, most of which carry little heat, the phonons' widths are on average 13.3% of their frequencies, and would be 8.8% without four-phonon scattering. Four-phonon collisions make 27% of the scattering of those that carry the heat.", "Half of the heat is carried by phonons below 52 cm⁻¹, and nine tenths below 324, in a spectrum that reaches 732. Half is carried by free paths of over 2.6 nm, in modes that hold 0.54% of the heat capacity. Half is carried by phonons that are faster than 2.7 km/s, and half by those that live longer than 0.82 ps. These medians follow whichever modes still carry the heat, so more scattering can raise them.", "By frequency, in steps of 100 cm⁻¹ from zero, the shares of the heat are 61, 17, 11, 4, 2 and 2%, with 3% above 600. By branch, counted from the lowest at each wavevector, the first 6 carry 19, 22, 13, 2, 2 and 1%, and the other 60 together 41%.", "These are the 8 modes with the largest shares of the heat on this mesh of 250 wavevectors, each with its number of equivalent wavevectors, its frequency, speed and lifetime, and their joint share: branch 3 at q = (0, 1/5, 0), ×2, 38 cm⁻¹, 6.2 km/s, 9.9 ps, 8.0%; branch 1 at q = (1/5, 0, 0), ×2, 25 cm⁻¹, 2.7 km/s, 26 ps, 7.0%; branch 2 at q = (0, 1/5, 0), ×2, 22 cm⁻¹, 3.5 km/s, 19 ps, 5.1%; branch 2 at q = (1/5, 0, 0), ×2, 32 cm⁻¹, 3.5 km/s, 10 ps, 4.5%; branch 2 at q = (1/5, 1/5, 0), ×4, 34 cm⁻¹, 2.9 km/s, 7.4 ps, 3.6%; branch 1 at q = (0, 1/5, 0), ×2, 20 cm⁻¹, 3.2 km/s, 16 ps, 3.4%; branch 1 at q = (1/5, 1/5, 0), ×4, 30 cm⁻¹, 2.6 km/s, 6.3 ps, 2.5%; branch 2 at q = (0, 0, 1/5), ×2, 28 cm⁻¹, 2.8 km/s, 8.2 ps, 2.3%. The modes nearest Γ also stand for the longer waves that the mesh misses, so their shares, and those of the lowest frequencies, depend on the mesh. The four-phonon rates are sampled at random, so the lifetime and share of a mode that is scattered mostly that way can be far off.", "It would be 25% higher without four-phonon scattering, the same with one isotope of each element, and the same by relaxation times. Tunnelling between modes gives 54% of it, or 0.73 W/(m K), which is left out of the shares of the heat above. Our own correction for the longest sound waves, which phono3py's mesh samples poorly, gives 7% of the conductivity. In grains of 100 nm, whose walls scatter every phonon, it is 1.25 W/(m K), or 93% as much. That includes 0.73 W/(m K) of tunnelling, which was calculated again with the walls' scattering added to the modes' widths. Of the heat in those grains, tunnelling aside, half is carried below 80 cm⁻¹ and nine tenths below 352, and the lowest three branches carry 46%. With tunnelling, the conductivity within such a grain is 1.54 W/(m K) along a, 1.15 along b and 1.05 along c. Tunnelling isn't calculated again for the mean values without four-phonon scattering and with one isotope of each element, but is held at 0.73 W/(m K).", "By the fitted force constants, the lowest optical mode at Γ is 67 cm⁻¹, moving the atoms mostly along c, with 95% of its kinetic energy on Nd (93% on Nd1); and the lowest mode of the waves that double the cell, at q = (0, 1/2, 1/2), is 13 cm⁻¹, moving the atoms mostly along c, with 75% of its kinetic energy on Nd (70% on Nd1) and 16% on O (11% on O6). Under 40 cm⁻¹ the fit can be off by tens of cm⁻¹, and can hide a weak instability. A mode can be low because its atoms are heavy, so these shares needn't show which atom is held most loosely.", "At 600 K its phonons are strongly damped. Heat then also shifts their frequencies, which is left out, and can change the value by a third or more. The 4f levels of Nd, which scatter phonons and hold heat in a real crystal, are left out.", "A separate calculation of its harmonic spectrum, by frozen waves, found no imaginary mode at its own wavevectors.", "The remaining notes are on the crystal's structure and ground state.", "The crystal's relaxation began in space group Cmcm with 22 atoms in the primitive cell, and didn't keep that symmetry.", "The pattern of the opposed spins is in doubt, since the order that was lowest in rougher runs seems to lack a change of structure by which the ground state gained.", "Without a U, the gap in r²SCAN of a compound with moments on an open d shell can be several times too narrow.", "The ground state leaves out spin–orbit coupling, which is strong on Ru, and can change or remove the moments, and with them the order and any gap."]}, "run_times": {"this_property": ["Drawing of randomly displaced supercells: 4 s on 4 vCPUs (AMD EPYC).", "Our DFT code, r²SCAN single point, 40 runs (spin-polarised): from 46 s (132 atoms, 4 k-points) to 7.2 min (220 atoms, 9 k-points) on 16 vCPUs (AMD EPYC), summing to 87 min.", "Our DFT code, PBEsol+U single point, 2 runs (44 atoms, spin-polarised): 41 s (24 k-points) and 59 s (75 k-points) on 16 vCPUs (AMD EPYC).", "Our DFT code, PBEsol+U relaxation (44 atoms, 24 k-points, spin-polarised, 7 steps): 2.8 min on 16 vCPUs (AMD EPYC).", "Our DFT code, PBEsol+U single point with band energies, 3 runs (44 atoms, 75 k-points, spin-polarised): from 96 s (bands at 17 k-points) to 4.2 min (bands at 65 k-points) on 16 vCPUs (AMD EPYC), summing to 9.7 min.", "Our DFT code, PBEsol+U DFPT permittivity and Born charges with their ground state (44 atoms, 45 k-points, 96-point k-mesh for the field's response in a reduced basis, spin-polarised): 14 min on 32 vCPUs (AMD EPYC).", "phono3py and FourPhonon, phonon Boltzmann transport with three-phonon scattering and randomly sampled four-phonon processes, after a fit of force constants to given forces (22 atoms, 250 three-phonon q-points): 4.6 min on 16 vCPUs (AMD EPYC).", "Together these used 36 vCPU-hours."]}}